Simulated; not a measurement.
{"material": "amorphous SiO₂/largely crystalline HfO₂ with an oxide layer of 50% Be and 50% V, at 10.9×10¹⁴ cations/cm²", "family": "thinner and thicker dipole layers between amorphous silica and largely crystalline hafnia", "design": {"dopant": "V", "codopant": "Be", "share": 50, "cations": 12}, "added_cations_1e14_per_cm2": {"Be": 5.44, "V": 5.44}, "method": "Learned potentials made this structure. NEP89 quenched the two films, and PET-MAD relaxed them, and then, with every mass set to 25 u, melted the middle of the stack at 5000 K, held it at 3200 K for 4.5 ps, cooled it to 1400 K in 9 ps and then to 100 K, and relaxed it. r²SCAN at 500 eV (PAW, Γ point, dipole correction) then relaxed it for up to 12 steps, towards 0.12 eV/Å. Atoms tagged 0 stayed where the potentials put them, and those tagged 2 moved as one body. The undoped stacks' and crystalline oxides' values were calculated beforehand in the DFT code, with the same PAW files. A threshold shift is the vacuum step of a blank, which is the same stack with a layer of HfO₂, less this stack's. The blank's layer has as many cations as this one. What HSE06 adds to the blank is taken from a blank with eight. No cell was tested for whether bonds still join the silica to the hafnia.", "check_against_measurements": "At this dose the method failed its check. With La, Al and Y, mean shifts from the blank were 0.37 V off, where predicting no shift gives 0.29, though the three came out in the measured order. From the stack with no layer, which wasn't the check's zero, they were 0.20 V off. The measured values were interpolated or scaled from other doses, and the other elements and quantities are unchecked at this one. No measured shift was compared for Be. No measured shift was compared for V.", "limits": "There is no silicon channel, gate metal or fixed charge, and the layer was put at the interface by hand. The potentials have no explicit long-range electrostatics. PET-MAD's energies favour large dipoles more than r²SCAN's do, so it probably exaggerates differences between layers. The slab's free faces can set its gap. The melt's height is fixed by an assumed volume for each oxide, which the added thickness mostly repeats.", "note": "This is one small glass. Its step scatters from glass to glass by 0.6 to 1.2 V, depending on the layer, so only the mean of many is a prediction. A state's shares are as the DFT code divides it among the atoms, and another division would give other shares.", "zero_of_the_shifts": "The blank only adds HfO₂ to HfO₂, which should shift nothing, yet its vacuum step lies 0.41 ± 0.05 V from that of the stack with no layer, for an unknown cause. So the zero of these shifts is unsure by about that much, and those from the blank were mostly more negative than the measured ones. This layer's mean shift is negative from the blank and positive from the stack with no layer, so the calculation doesn't show which way it moves a threshold.", "threshold_shift_of_all_cells_V": {"mean": -0.042, "standard_error": 0.078, "cells": 124, "mean_from_the_stack_with_no_layer": 0.357}, "r2SCAN": {"vacuum_step_hafnia_less_silica_eV": -2.232, "slab_gap_eV": 2.213, "highest_filled_state_shares": {"O": 0.93, "Si": 0.03, "Hf": 0.0, "Be": 0.02, "V": 0.02}, "lowest_empty_state_shares": {"O": 0.26, "Si": 0.01, "Hf": 0.01, "Be": 0.01, "V": 0.72}, "threshold_shift_V": 0.762, "largest_force_left_eV_per_angstrom": 0.244, "dopants": {"Be": {"effective_coordination_number": 3.34, "oxygen_bond_angstrom": 1.592, "share_of_its_oxygens_on_Si": 0.31, "share_of_its_oxygens_on_Hf": 0.38}, "V": {"effective_coordination_number": 3.88, "oxygen_bond_angstrom": 1.716, "share_of_its_oxygens_on_Si": 0.17, "share_of_its_oxygens_on_Hf": 0.43}}, "Si_O_Si_bridges": 41, "oxygens_on_one_Si": 14, "O_O_bonds": 0}, "structure_from_the_learned_potentials": {"cell_angstrom": [10.5, 10.5, 30.0], "elements": "O O O O O Si Si O Si Si Si O Si Si O O O Si O Si Si O O Si Si Si O O O O O Si O O O O O O O O Si O O O Si O O O O O O O O Si O O O Si Si O Si Si Si O Si O Si O O O O O Hf O O O Hf O Hf O O O O O O O Hf O O O Hf Hf O O O O Hf O O O O O O Hf Hf O Hf O Hf O O Hf O O Hf Hf O O Hf O Hf O Hf O Hf O Hf O O Hf O Hf O O Hf O O O O O O O Hf Hf O Be O O O Be O V O O V O V O O O Be V V O O Be O O O O V Be O Be O O O", "tags": "101011000000111100101101001100010011001110100001010111001011010010110110211222221212112212212221212111111112222111222112211211122212121221211211111111111111111111111111111111111", "positions_angstrom": [[0.165, 7.458, 11.023], [6.463, 9.793, 5.301], [6.272, 0.274, 12.143], [7.145, 3.904, 5.682], [4.79, 4.523, 13.311], [9.402, 0.776, 9.1], [5.062, 9.721, 6.139], [4.737, 3.018, 6.225], [2.286, 0.317, 6.218], [1.471, 7.931, 7.488], [6.609, 5.971, 8.574], [3.157, 4.156, 7.955], [1.277, 6.329, 11.474], [7.821, 5.318, 11.231], [1.394, 8.241, 9.046], [7.171, 4.077, 12.091], [5.326, 6.929, 8.2], [5.747, 4.28, 6.416], [8.928, 6.213, 14.395], [3.699, 2.698, 7.415], [0.651, 8.866, 10.325], [5.01, 2.868, 11.281], [3.79, 0.089, 5.582], [5.784, 3.426, 12.584], [8.681, 3.822, 6.25], [6.807, 9.943, 8.568], [10.053, 9.99, 9.901], [4.135, 0.53, 10.619], [4.597, 8.189, 6.029], [6.177, 4.528, 7.967], [0.676, 4.201, 8.594], [4.076, 2.083, 10.203], [8.748, 3.639, 7.87], [8.982, 10.395, 5.362], [0.506, 5.407, 12.594], [6.728, 5.815, 10.136], [1.889, 9.407, 6.93], [8.011, 6.479, 7.853], [9.802, 2.193, 9.788], [7.774, 0.674, 9.064], [2.147, 4.191, 9.283], [4.516, 2.015, 8.634], [6.099, 2.365, 13.845], [9.978, 0.842, 7.578], [9.97, 1.032, 5.962], [5.452, 10.163, 7.678], [8.366, 7.775, 5.539], [2.625, 2.88, 10.16], [2.732, 6.909, 7.235], [1.76, 9.505, 11.326], [0.962, 0.732, 5.354], [9.541, 2.072, 17.424], [8.103, 0.332, 16.157], [8.009, 6.986, 17.697], [9.45, 2.54, 5.603], [2.49, 1.681, 7.092], [4.382, 8.849, 11.846], [7.912, 9.303, 5.88], [5.305, 9.998, 11.148], [6.196, 9.328, 9.938], [9.066, 6.73, 6.594], [2.838, 8.712, 12.271], [4.341, 6.862, 6.89], [4.889, 5.607, 5.985], [8.04, 1.641, 17.162], [9.337, 5.275, 5.912], [9.699, 3.712, 9.184], [5.21, 8.694, 16.549], [0.046, 7.358, 6.924], [2.026, 5.446, 10.322], [9.088, 4.694, 10.34], [7.828, 9.237, 7.514], [9.667, 9.329, 23.159], [1.642, 5.457, 20.52], [0.893, 5.67, 17.457], [0.28, 0.58, 22.88], [6.999, 7.579, 24.25], [5.847, 2.329, 24.689], [4.408, 2.327, 23.17], [3.039, 9.321, 24.632], [9.458, 9.049, 21.009], [0.595, 5.83, 24.695], [9.675, 4.082, 19.216], [5.848, 5.833, 24.689], [2.963, 4.632, 15.814], [9.356, 2.329, 20.989], [7.0, 4.08, 24.255], [3.038, 5.824, 24.643], [4.11, 9.334, 21.049], [0.281, 4.078, 22.883], [9.665, 2.33, 23.162], [2.922, 7.767, 20.522], [3.002, 0.578, 22.684], [5.528, 4.077, 22.874], [3.039, 2.32, 24.648], [8.19, 8.112, 16.557], [9.666, 5.83, 23.158], [4.226, 2.243, 21.026], [0.596, 2.327, 24.699], [4.189, 4.052, 19.099], [7.356, 2.867, 16.363], [6.796, 2.375, 20.698], [5.78, 4.513, 15.921], [5.402, 2.368, 19.164], [0.13, 5.894, 19.368], [1.461, 3.121, 17.725], [0.239, 9.336, 19.411], [5.529, 7.576, 22.864], [4.41, 5.826, 23.169], [3.005, 7.565, 22.684], [8.286, 2.333, 24.627], [7.89, 7.669, 20.623], [2.471, 7.131, 12.221], [4.163, 5.898, 21.039], [1.748, 7.575, 24.269], [1.746, 4.074, 24.275], [8.255, 4.079, 22.67], [1.27, 7.605, 19.275], [5.462, 5.667, 19.44], [8.255, 0.584, 22.67], [6.996, 0.58, 24.253], [9.376, 5.894, 21.02], [2.9, 0.548, 20.529], [8.287, 9.33, 24.62], [2.879, 3.944, 20.652], [1.615, 9.453, 20.884], [7.888, 0.614, 20.568], [3.003, 4.067, 22.691], [0.597, 9.327, 24.696], [4.412, 9.326, 23.161], [3.883, 1.129, 18.768], [1.748, 0.575, 24.271], [1.666, 2.372, 20.537], [0.283, 7.58, 22.875], [8.121, 4.049, 20.553], [5.848, 9.329, 24.683], [8.287, 5.833, 24.622], [1.432, 0.489, 18.839], [8.258, 7.577, 22.668], [6.927, 9.389, 20.541], [6.874, 5.765, 20.849], [5.526, 0.579, 22.868], [0.065, 2.161, 19.136], [1.493, 8.96, 15.348], [5.324, 10.381, 14.604], [5.873, 8.887, 14.994], [8.127, 5.534, 17.116], [0.891, 7.056, 14.781], [4.042, 6.962, 18.755], [6.015, 0.784, 13.5], [3.301, 1.687, 14.188], [4.001, 0.877, 15.354], [10.028, 9.399, 14.647], [8.026, 6.574, 12.161], [3.909, 8.192, 17.476], [6.929, 8.179, 14.241], [4.478, 5.121, 14.941], [0.012, 9.367, 17.117], [4.526, 6.699, 14.899], [2.667, 0.05, 16.326], [7.149, 4.339, 17.032], [1.426, 4.352, 16.582], [10.481, 5.745, 14.252], [2.592, 9.251, 13.793], [4.888, 2.01, 16.294], [7.757, 7.15, 13.541], [9.423, 0.416, 19.322], [6.73, 7.17, 18.694], [9.169, 7.441, 18.855], [3.26, 9.319, 18.584], [9.15, 9.456, 16.071], [2.782, 0.281, 17.924], [6.689, 4.106, 18.719], [6.022, 2.856, 15.49], [2.604, 7.771, 16.513], [7.066, 1.256, 18.446], [0.27, 4.275, 15.258]]}, "structure_after_r2SCAN": {"cell_angstrom": [10.5, 10.5, 30.0], "elements": "O O O O O Si Si O Si Si Si O Si Si O O O Si O Si Si O O Si Si Si O O O O O Si O O O O O O O O Si O O O Si O O O O O O O O Si O O O Si Si O Si Si Si O Si O Si O O O O O Hf O O O Hf O Hf O O O O O O O Hf O O O Hf Hf O O O O Hf O O O O O O Hf Hf O Hf O Hf O O Hf O O Hf Hf O O Hf O Hf O Hf O Hf O Hf O O Hf O Hf O O Hf O O O O O O O Hf Hf O Be O O O Be O V O O V O V O O O Be V V O O Be O O O O V Be O Be O O O", "tags": "101011000000111100101101001100010011001110100001010111001011010010110110211222221212112212212221212111111112222111222112211211122212121221211211111111111111111111111111111111111", "positions_angstrom": [[0.189, 7.445, 11.026], [6.463, 9.793, 5.301], [6.362, 0.188, 12.017], [7.145, 3.904, 5.682], [5.13, 4.433, 13.388], [9.4, 0.767, 9.094], [5.062, 9.721, 6.139], [4.737, 3.018, 6.225], [2.286, 0.317, 6.218], [1.471, 7.931, 7.488], [6.609, 5.971, 8.574], [3.157, 4.156, 7.955], [1.344, 6.33, 11.379], [7.894, 5.255, 11.19], [1.397, 8.232, 9.047], [7.322, 3.936, 11.983], [5.326, 6.929, 8.2], [5.747, 4.28, 6.416], [9.317, 5.98, 14.379], [3.699, 2.698, 7.415], [0.654, 8.864, 10.316], [5.059, 2.816, 11.314], [3.79, 0.089, 5.582], [5.976, 3.283, 12.552], [8.681, 3.822, 6.25], [6.807, 9.943, 8.568], [10.052, 9.984, 9.9], [4.16, 0.521, 10.605], [4.597, 8.189, 6.029], [6.177, 4.528, 7.967], [0.676, 4.201, 8.594], [4.1, 2.081, 10.206], [8.748, 3.639, 7.87], [8.982, 10.395, 5.362], [0.673, 5.263, 12.441], [6.78, 5.804, 10.143], [1.889, 9.407, 6.93], [8.011, 6.479, 7.853], [9.807, 2.183, 9.786], [7.767, 0.669, 9.085], [2.158, 4.189, 9.26], [4.516, 2.015, 8.634], [6.346, 2.182, 13.77], [9.978, 0.842, 7.578], [9.97, 1.032, 5.962], [5.452, 10.163, 7.678], [8.366, 7.775, 5.539], [2.666, 2.913, 10.185], [2.732, 6.909, 7.235], [1.784, 9.5, 11.293], [0.962, 0.732, 5.354], [10.041, 1.413, 17.174], [8.53, -0.129, 15.725], [8.512, 6.416, 17.565], [9.45, 2.54, 5.603], [2.49, 1.681, 7.092], [4.42, 8.805, 11.768], [7.912, 9.303, 5.88], [5.322, 9.953, 11.07], [6.201, 9.249, 9.887], [9.066, 6.73, 6.594], [2.877, 8.701, 12.207], [4.341, 6.862, 6.89], [4.889, 5.607, 5.985], [8.533, 1.062, 16.864], [9.337, 5.275, 5.912], [9.717, 3.691, 9.16], [5.717, 8.5, 16.467], [0.046, 7.358, 6.924], [2.097, 5.504, 10.207], [9.167, 4.711, 10.3], [7.828, 9.237, 7.514], [10.165, 8.635, 22.945], [2.161, 4.779, 20.274], [1.27, 5.049, 17.234], [0.778, -0.115, 22.666], [7.497, 6.885, 24.036], [6.346, 1.635, 24.475], [4.906, 1.633, 22.956], [3.537, 8.626, 24.418], [9.951, 8.387, 20.806], [1.093, 5.135, 24.481], [10.173, 3.406, 19.016], [6.346, 5.138, 24.475], [3.456, 4.195, 15.774], [9.848, 1.644, 20.782], [7.498, 3.386, 24.041], [3.536, 5.13, 24.429], [4.599, 8.651, 20.84], [0.779, 3.383, 22.669], [10.163, 1.635, 22.948], [3.415, 7.099, 20.253], [3.5, -0.117, 22.47], [6.026, 3.383, 22.66], [3.537, 1.626, 24.434], [8.475, 7.677, 16.623], [10.164, 5.135, 22.944], [4.712, 1.571, 20.821], [1.094, 1.632, 24.485], [4.703, 3.378, 18.876], [7.888, 2.365, 16.141], [7.284, 1.683, 20.411], [6.263, 4.027, 15.94], [5.892, 1.687, 18.83], [0.616, 5.225, 19.187], [1.903, 2.494, 17.413], [0.674, 8.647, 19.156], [6.027, 6.881, 22.65], [4.909, 5.131, 22.955], [3.503, 6.871, 22.47], [8.785, 1.639, 24.413], [8.368, 6.998, 20.439], [2.523, 7.116, 12.15], [4.658, 5.228, 20.812], [2.246, 6.88, 24.055], [2.244, 3.38, 24.061], [8.754, 3.385, 22.456], [1.76, 6.933, 19.031], [5.944, 5.006, 19.234], [8.753, -0.111, 22.456], [7.494, -0.114, 24.039], [9.87, 5.213, 20.817], [3.382, -0.143, 20.343], [8.785, 8.636, 24.406], [3.4, 3.254, 20.434], [2.09, 8.763, 20.638], [8.386, -0.058, 20.36], [3.501, 3.373, 22.477], [1.095, 8.633, 24.482], [4.91, 8.631, 22.947], [4.364, 0.434, 18.593], [2.246, -0.119, 24.057], [2.16, 1.72, 20.262], [0.782, 6.886, 22.661], [8.602, 3.364, 20.335], [6.346, 8.635, 24.469], [8.786, 5.139, 24.408], [1.893, -0.206, 18.62], [8.756, 6.883, 22.454], [7.423, 8.722, 20.352], [7.359, 5.066, 20.665], [6.024, -0.115, 22.654], [0.545, 1.482, 18.896], [1.754, 8.547, 15.283], [5.774, 10.152, 14.536], [6.483, 8.823, 15.067], [8.7, 4.981, 16.955], [1.363, 6.566, 14.697], [4.576, 6.333, 18.466], [6.271, 0.632, 13.399], [3.734, 1.434, 14.326], [4.426, 0.524, 15.414], [10.387, 8.755, 14.256], [8.134, 6.436, 12.21], [4.46, 7.64, 17.213], [7.753, 8.224, 14.365], [4.975, 4.784, 15.088], [0.24, 8.816, 16.711], [5.184, 6.348, 15.374], [3.108, -0.392, 16.228], [7.735, 3.774, 16.94], [1.842, 3.777, 16.34], [10.841, 5.375, 14.146], [2.717, 9.201, 13.733], [5.406, 1.597, 16.4], [8.285, 6.981, 13.569], [9.907, -0.238, 19.108], [7.233, 6.502, 18.574], [9.689, 6.822, 18.708], [3.75, 8.637, 18.417], [9.29, 8.826, 15.53], [3.251, -0.384, 17.793], [7.239, 3.477, 18.516], [6.465, 2.459, 15.441], [3.086, 7.403, 16.277], [7.57, 0.618, 18.124], [0.735, 3.802, 14.957]]}, "run_times": ["melt and quench of 2 cells with the learned potential PET-MAD, 64 runs (177 atoms): 2,160 to 5,797 s each on 4 vCPUs (AMD EPYC, Intel Xeon).", "r²SCAN relaxation, 128 runs (177 atoms): 133 to 955 s each on 16 vCPUs (AMD EPYC, Intel Xeon).", "HSE06 single point, 4 runs (177 atoms): 702 to 1,275 s each on 16 vCPUs (AMD EPYC, Intel Xeon)."]}